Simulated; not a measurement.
{"formula": "BaCaAu", "space_group": "P2_1/c", "property": "orbital make-up of the electronic states", "method": {"name": "r²SCAN, with Löwdin's projections of the states", "program": "our DFT code", "known_error": "In our tests on 61 crystals, our DFT code and VASP agreed within 0.05 eV on a centre and 1 point on a share nine times in ten, but another choice of orbitals often changes a share by 10 to 60% of itself, and typically moves a centre by 0.1 eV, or by 0.3 for an early metal's d and 0.7 for a metal's p."}, "notes": ["Our DFT code projects the states on free atoms' orbitals, made orthogonal by Löwdin's method, and our own script averages over energy, so counts and shares are approximate.", "A shell's centre is the mean energy of the middle 80% of its filled states, over all its element's atoms, and its marks are the means around their 10% and 90% points. Its count includes its share of the bonds, so a formally empty shell has one too.", "Energies are from the Fermi level, and states are counted down to −12 eV, or −17 for Ba 5p. A shell may have gaps between its marks, so its centre is a mean and needn't be a level. Weight in a distant band can pull a mark far out, and the centre too.", "Densities of states are of both spins, and are converged to about 5%, except beside narrow peaks and in dips. Those at the Fermi level are averaged over about 0.1 eV, so beside a steep edge they take in its tail.", "The rest of the states lies in shells that aren't named, such as most elements' outer s, or in no orbital, as between the atoms. Most metals' empty p shells aren't projected on, so their neighbours' counts and shares take in part of that weight.", "The empty d shells of Ba and Ca are projected on for the shares, and not for the counts.", "The d shells of Ba and Ca are wide enough to take in part of the neighbours' states, so their weight at the Fermi level can be too high.", "These states are calculated without spin–orbit coupling, which would split Au 5d and Ba 5p."], "caution": "The crystal's structure or ground state is in some doubt; see the notes after the results.", "values": {"filled_shells": {"Ba 5p": {"electrons_per_atom": 6.0, "centre_eV": -14.5, "lower_mark_eV": -14.7, "upper_mark_eV": -14.4}, "Au 5d": {"electrons_per_atom": 9.9, "centre_eV": -4.86, "lower_mark_eV": -5.0, "upper_mark_eV": -4.7}}, "states_at_the_fermi_level_per_eV_per_atom": 0.72, "mean_states_per_eV_per_atom_in_ranges_from_the_fermi_level": {"−1.5 to 0 eV": 0.6, "−0.3 to 0 eV": 0.66, "0 to 0.3 eV": 0.82, "0 to 1.5 eV": 1.15}, "shares_at_the_fermi_level_percent": {"Ba 5d": 44, "Ca 3d": 21, "Au 5d": 1, "the rest": 33}, "states_at_the_fermi_level_per_eV_per_atom_of_its_element": {"Ba 5d": 0.96, "Ca 3d": 0.46, "Au 5d": 0.028}}, "structure": {"cell": {"a": 9.049, "b": 6.573, "c": 8.67, "beta": 114.48}, "sites": [["Ba", "4e", 0.1492, 0.103, 0.3711], ["Ca", "4e", 0.4228, 0.6438, 0.6331], ["Au", "4e", 0.2518, 0.5646, 0.265]], "relaxed_in": "r²SCAN", "starting_structure": "a calculated one from the Alexandria database"}, "ground_state": {"method": "r²SCAN", "program": "our DFT code", "energy_above_hull_meV_per_atom": 46, "magnetic_order": "none"}, "notes_on_the_results": {"notes": ["Within 1.5 eV of the Fermi level the density of states, per eV and atom and averaged over about 0.1 eV, is highest (1.55) at the upper end of that range. Within 1.5 eV of the Fermi level it is lowest (0.29) at −0.60 eV.", "The remaining notes are on the crystal's structure and ground state.", "Another structure of this formula, one built by analogy with a form of SrCaAu, in space group Pbca, lies 35 meV per atom below the crystal."]}, "run_times": {"this_property": ["Our DFT code, r²SCAN single point with density of states, 2 runs (12 atoms, 150 k-points, 720-point k-mesh for the density of states): 1.7 to 3.0 min each on 16 vCPUs (Intel Xeon).", "Of these, the runs added for the analysis of the shells (methods run: r²SCAN) used 28 vCPU-minutes.", "Of these, the runs added for the analysis of the Fermi level (methods run: r²SCAN) used 48 vCPU-minutes.", "A calculation may also rest on runs that weren't added for it."]}}